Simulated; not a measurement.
{"formula": "BiCu3O2(SeO3)2Cl", "space_group": "Pmmn", "property": "an insulator's onset of absorption, refractive index and limiting solar efficiency", "method": {"name": "an absorption spectrum, starting from the crystal as relaxed in r²SCAN+rVV10", "program": "dft", "settings": {"gap": "own", "wavelength": 589, "thickness": 500}, "run_in": "r²SCAN+rVV10", "by_quantity": ["optical gap: r²SCAN+rVV10 with independent particles and r²SCAN+rVV10's gap, where absorption reaches 1 per μm; by direct transitions alone, 0.36 eV above the indirect gap", "birefringence: r²SCAN+rVV10 with independent particles and r²SCAN+rVV10's gap, at long wavelengths; in size", "electronic permittivity: r²SCAN+rVV10 with independent particles and r²SCAN+rVV10's gap; a mean over directions", "refractive index: r²SCAN+rVV10 with independent particles and r²SCAN+rVV10's gap, at long wavelengths; a mean over directions"], "in_general": "Direct transitions are summed as independent particles, usually on r²SCAN's bands, and all are moved by one shift, to the chosen method's least direct gap. Excitons, local fields, phonons and spin–orbit coupling are left out. Abbe numbers are typically a quarter too high, and absorption near the edge is often only half the measured. The DFT code gives the shifted dielectric function and the gap's transitions, from few k-points, since it interpolates by k·p theory. Our own scripts work out the absorption, indices, Kane energy and a film's limiting efficiency under NREL's ASTM G173 spectrum."}, "values": {"photon_energy_at_which_absorption_reaches_1_per_μm_in_eV": "1.41 (by direct transitions alone, 0.36 eV above the indirect gap)", "height_of_the_onset_of_absorption_above_the_band_gap_in_eV": 0.36, "Kane_energy_of_the_transition_across_the_least_direct_gap_in_eV": 0.0, "spread_of_the_onset_of_absorption_between_polarisations_in_eV": 0.24, "absorption_coefficient_at_589_nm_in_per_μm": 4.1, "limiting_solar_efficiency_of_a_film_500_nm_thick_in_%": 22.1, "refractive_index_at_589_nm": 2.34, "refractive_index_at_589_nm_if_that_lies_below_the_direct_gap": null, "long-wave_refractive_index_by_independent_particles": 2.24, "electronic_permittivity_by_independent_particles": 5.04, "birefringence_at_589_nm": 0.114, "birefringence_at_589_nm_if_that_lies_below_the_direct_gap": null, "long-wave_birefringence_by_independent_particles": 0.103, "Abbe_number": null}, "structure": {"origin_choice": 2, "cell": {"a": 6.296, "b": 9.625, "c": 7.19}, "sites": [["Bi", "2a", 0.25, 0.25, 0.2478], ["Cu", "2a", 0.25, 0.25, 0.7928], ["Cu", "4c", 0, 0, 0], ["Se", "4e", 0.25, 0.5565, 0.6053], ["Cl", "2b", 0.25, 0.75, 0.1437], ["O", "4e", 0.25, 0.1134, 0.9901], ["O", "4e", 0.25, 0.1184, 0.5863], ["O", "8g", 0.0391, 0.5823, 0.7521]], "relaxed_in": "r²SCAN+rVV10", "starting_structure": "a measured one from the Crystallography Open Database"}, "notes_on_the_results": {"notes": ["Optical spectrum by independent particles, in the DFT code with r²SCAN+rVV10, without excitons, local fields, phonons or spin–orbit coupling. The least direct gap is the same as in r²SCAN+rVV10, 1.25 eV. The band gap in r²SCAN+rVV10 is 1.05 eV, and without phonons nothing is absorbed between the two.", "The transition across r²SCAN+rVV10's least direct gap, at Γ, is forbidden or nearly so: its Kane energy 2|p|²/m is under 0.01 eV. The first one at that point whose mean Kane energy is 1 eV or more lies 2.34 eV higher.", "Averaged over polarisations, absorption reaches 1 per μm (10⁴ cm⁻¹) at 1.41 eV, which is 0.36 eV above the band gap of 1.05 eV, and 10 per μm at 2.46 eV. At 589 nm (2.10 eV) it is 4.1 per μm.", "Some polarisation reaches 1 per μm at 1.40 eV, and at 1.64 eV all of them do, a spread of 0.24 eV. By axis, it is first reached at 1.40 eV along a, 1.41 eV along b and 1.64 eV along c.", "Up to 8 eV, the mean ε₂ has peaks of 1.9 at 2.6 eV, 3.9 at 4.8 eV and 4.7 at 6.7 eV.", "With the ions held, the mean permittivity is 5.04 in the static limit, for a long-wave index of 2.24 and a birefringence of 0.103. At 589 nm the mean refractive index is 2.34 (2.39 along a, 2.36 along b and 2.28 along c), with a birefringence of 0.114. That photon's energy lies above the direct gap, so the index there is the real part of a complex one, and can change fast with the wavelength. The mean index doesn't rise from 656 nm to 486, where it is 2.33 and 2.31, so it has no Abbe number.", "Sunlight (AM1.5G) offers 45.7 mA/cm² above the band gap of 1.05 eV, of which a film 500 nm thick on a mirror, with no reflection at its front, absorbs 32.0 by direct transitions. With only the radiative loss of a perfect absorber with that gap, the film's efficiency would be 22.1%.", "In a magnet one shift for all transitions is crude, and those within an ion's own shell, which colour many such crystals, are missing. Local fields would lower the index and the absorption most for light polarised perpendicular to its layers. With Bi, spin–orbit coupling could lower the edge by anything from almost nothing to about 1.2 eV, depending on which states form it, and any change that the coupling has been found to make in this crystal's gap is a guide to how much. If p, d or f levels of Bi form a band edge, spin–orbit coupling mixes them, which can brighten a weak or forbidden transition, though not one that parity forbids, and can shrink the spread between polarisations."]}, "run_times": {"this_calculation": ["r²SCAN+rVV10 single point with independent-particle optics, 2 runs (30 atoms, 96 k-points, spin-polarised): 53 s (1 k-point for the optics, 39 empty bands) and 27 min (92 empty bands) on 16 vCPUs."]}}